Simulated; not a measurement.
{"formula": "CuMnPu2O8", "space_group": "Cmmm", "property": "orbital make-up of the electronic states", "method": {"name": "r²SCAN+U (U = 1.7 eV on Mn and 1 eV on Pu), with Löwdin's projections of the states", "program": "dft", "known_error": "We haven't tested it with a U on an f shell, and without a U another choice of orbitals often changes a share by 10 to 60% of itself, and typically moves a centre by 0.1 eV, or by 0.3 for an early metal's d and 0.7 for a metal's p."}, "notes": ["The DFT code projects the states on free atoms' orbitals, made orthogonal by Löwdin's method, and our own script averages over energy, so counts and shares are approximate.", "A shell's centre is the mean energy of the middle 80% of its filled states, over all its element's atoms, and its marks are the means around their 10% and 90% points. Its count includes its share of the bonds, so a formally empty shell has one too.", "What a shell has below the lowest energy that is counted, as in the 2s bands of N, O and F, is left out, so its count can be short.", "Energies are from the valence-band top, and states are counted down to −12 eV. A shell may have gaps between its marks, so its centre is a mean and needn't be a level. Weight in a distant band can pull a mark far out, and the centre too.", "The U lowers the filled states of the shell that it acts on and raises the empty ones, so these figures depend on its size.", "In reality the 5f states of Pu are much changed by spin–orbit coupling and by correlation, which are left out, so their figures are only a rough guide.", "The shares of the highest filled and the lowest empty state are means over any states that are degenerate with them. Those within 0.3 eV can differ, since a flatter band nearby can outweigh that state.", "The rest of the states lies in shells that aren't named, such as most elements' outer s, or in no orbital, as between the atoms. Most metals' empty p shells aren't projected on, so their neighbours' counts and shares take in part of that weight.", "The d shell of Pu is wide enough to take in part of the neighbours' states, so its weight in the filled states can be too high.", "The remaining notes are on the crystal's structure and ground state.", "r²SCAN binds monovalent Cu in oxides too weakly against divalent Cu and the metal, by about 0.1 eV for each Cu atom in our test against measurement. So it makes Cu₂O unstable against CuO and Cu, though the real one is stable.", "The ground state's two gaps alone don't show whether spin–orbit coupling has inverted the bands.", "r²SCAN+U can choose the wrong magnetic order, or give one to a crystal that really has none."], "caution": "The crystal's structure or ground state is in some doubt; see the notes after the results.", "values": {"filled_shells": {"Cu 3d": {"electrons_per_atom": 9.1, "centre_eV": -2.42, "lower_mark_eV": -4.6, "upper_mark_eV": -0.8}, "Mn 3d": {"electrons_per_atom": 4.8, "centre_eV": -4.49, "lower_mark_eV": -5.9, "upper_mark_eV": -1.9}, "Pu 6d": {"electrons_per_atom": 1.4, "centre_eV": -4.0, "lower_mark_eV": -5.7, "upper_mark_eV": -1.9}, "Pu 5f": {"electrons_per_atom": 4.7, "centre_eV": -1.98, "lower_mark_eV": -3.9, "upper_mark_eV": -0.6}, "O 2p": {"electrons_per_atom": 4.7, "centre_eV": -3.12, "lower_mark_eV": -5.3, "upper_mark_eV": -1.0}}, "shares_within_0.3_eV_of_the_valence_band_top_percent": {"O 2p": 41, "Pu 5f": 25, "Cu 3d": 24, "Mn 3d": 4, "Pu 6d": 1, "the rest": 4}, "shares_within_0.3_eV_of_the_conduction_band_bottom_percent": {"O 2p": 32, "Mn 3d": 26, "Pu 5f": 25, "Cu 3d": 7, "Pu 6d": 5, "the rest": 4}, "shares_of_the_highest_filled_state_percent": {"O 2p": 43, "Cu 3d": 25, "Pu 5f": 24, "Mn 3d": 3, "Pu 6d": 1, "the rest": 3}, "shares_of_the_lowest_empty_state_percent": {"Pu 5f": 35, "Mn 3d": 33, "O 2p": 20, "Pu 6d": 7, "the rest": 5}, "other_spins_edge_below_the_valence_band_top_eV": 0.46, "other_spins_edge_above_the_conduction_band_bottom_eV": 1.76, "top_and_bottom_have_opposite_spins": false}, "structure": {"cell": {"a": 6.391, "b": 6.572, "c": 6.881}, "sites": [["Cu", "2a", 0, 0, 0], ["Mn", "2d", 0, 0, 0.5], ["Pu", "4l", 0, 0.5, 0.2513], ["O", "4g", 0.2951, 0, 0], ["O", "4h", 0.2915, 0, 0.5], ["O", "8n", 0, 0.1856, 0.2719]], "relaxed_in": "r²SCAN+U (U = 1.7 eV on Mn and 1 eV on Pu)", "starting_structure": "a calculated one from the Alexandria database"}, "ground_state": {"method": "r²SCAN+U", "program": "dft", "energy_above_hull_meV_per_atom": 177, "magnetic_order": "ferrimagnetic"}, "notes_on_the_results": {"notes": ["The remaining notes are on the crystal's structure and ground state.", "The ground state's moments on plutonium are the spins alone, without the orbital moments that spin–orbit coupling brings. The real moments on plutonium, and their order, may be quite different, or they may vanish.", "The gap depends on the magnetic order: on the k-points of the final runs in r²SCAN+U, an order with opposed spins at +19.0 meV per Cu or Mn or Pu atom has a gap about 0.4 eV wider than the given order's.", "An order of the f orbitals strains the crystal by up to 1.1% and shifts atoms by up to 0.09 Å, which is averaged out in the structure that is given.", "The electrons with a U may settle in several states, and this is the lowest that a search found in this cell. An order of f orbitals can distort a crystal far more here than it really does.", "The crystal has moments on Cu, which has no U, and in our tests on such compounds so narrow a gap in r²SCAN+U was typically a seventh of HSE06's."]}, "run_times": {"this_property": ["r²SCAN+U single point with density of states (12 atoms, 245 k-points, 1,152-point k-mesh for the density of states, spin-polarised): 2.3 min on 16 vCPUs (Intel Xeon)."]}}